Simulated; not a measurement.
{"series": "Adatoms on Mo(110) with Al in a quarter of its top layer", "what_changes": "the adatom", "about": "These values are gathered from the members' own records, and the series may have further members that aren't given here. A pair of members is compared in the methods that have both. The methods disagree on it if two put it in opposite orders, each by more than any stated margin, and it's otherwise too close to tell if one is within that margin. Signs are counted likewise. A percentage is null where the mean size is within the margin. Agreement between methods doesn't show that they're right.", "quantities": [{"quantity": "barrier for hopping, in the easiest direction, in eV", "methods_and_checks": ["Plane-wave PAW in the DFT code. Sites and paths were searched on a learned potential that was corrected to each member's first method, and were converged in every semilocal one, while any hybrid's values are single points. A barrier for hopping is the highest saddle on the lowest route that was found from the adatom's lowest site to a copy of it, less that site's energy. On flat faces, mostly of metals, r²SCAN+rVV10's barriers have a median error of 26% against 87 measurements, which misses our mark of 20%. No strained, capped, alloyed or partly covered metal was among them."], "members": [{"member": "Co", "note": "Its own record lists a doubt.", "r²SCAN+rVV10": 0.607, "PBEsol": 0.813, "RPBE": 0.66}, {"member": "Cu", "r²SCAN+rVV10": 0.399, "PBEsol": 0.435, "RPBE": 0.353}, {"member": "Mo", "r²SCAN+rVV10": 1.259, "PBEsol": 1.379, "RPBE": 1.254}, {"member": "Ru", "r²SCAN+rVV10": 0.952, "PBEsol": 1.014, "RPBE": 0.885}, {"member": "W", "r²SCAN+rVV10": 1.571, "PBEsol": 1.654, "RPBE": 1.529}], "agreement": {"margin": 0.02, "all methods": {"on_each_member's_sign": {"agree": 5, "disagree": 0}, "on_each_pair's_order": {"agree": 10, "disagree": 0}}, "PBEsol against r²SCAN+rVV10": {"on_each_member's_sign": {"agree": 5, "disagree": 0}, "on_each_pair's_order": {"agree": 10, "disagree": 0}, "mean_difference": 0.101, "mean_absolute_difference_as_percent_of_the_mean_size": 10.6, "mean_absolute_difference_in_changes_between_members_as_percent_of_their_mean_size": 13.3}, "RPBE against r²SCAN+rVV10": {"on_each_member's_sign": {"agree": 5, "disagree": 0}, "on_each_pair's_order": {"agree": 10, "disagree": 0}, "mean_difference": -0.0214, "mean_absolute_difference_as_percent_of_the_mean_size": 4.4, "mean_absolute_difference_in_changes_between_members_as_percent_of_their_mean_size": 9.4}}}, {"quantity": "adsorption energy, in eV", "methods_and_checks": ["Plane-wave PAW in the DFT code. Sites and paths were searched on a learned potential that was corrected to each member's first method, and were converged in every semilocal one, while any hybrid's values are single points. An adsorption energy is from the clean slab and the free atom, and is negative where the atom binds. Against 26 measured adsorption energies of metal atoms, nearly all on metals, r²SCAN+rVV10's median error is 26% (0.53 eV; always guessing the measured median gives 15%), and it binds too strongly in 21. That misses our mark of 10%."], "members": [{"member": "Co", "note": "Its own record lists a doubt.", "r²SCAN+rVV10": -4.106, "PBEsol": -5.048, "RPBE": -3.78}, {"member": "Cu", "r²SCAN+rVV10": -3.654, "PBEsol": -3.677, "RPBE": -2.87}, {"member": "Mo", "r²SCAN+rVV10": -4.562, "PBEsol": -5.683, "RPBE": -4.46}, {"member": "Ru", "r²SCAN+rVV10": -5.911, "PBEsol": -6.934, "RPBE": -5.495}, {"member": "W", "r²SCAN+rVV10": -6.214, "PBEsol": -7.112, "RPBE": -5.848}], "agreement": {"margin": 0.02, "all methods": {"on_each_member's_sign": {"agree": 5, "disagree": 0}, "on_each_pair's_order": {"agree": 10, "disagree": 0}}, "PBEsol against r²SCAN+rVV10": {"on_each_member's_sign": {"agree": 5, "disagree": 0}, "on_each_pair's_order": {"agree": 10, "disagree": 0}, "mean_difference": -0.801, "mean_absolute_difference_as_percent_of_the_mean_size": 16.4, "mean_absolute_difference_in_changes_between_members_as_percent_of_their_mean_size": 33.5}, "RPBE against r²SCAN+rVV10": {"on_each_member's_sign": {"agree": 5, "disagree": 0}, "on_each_pair's_order": {"agree": 10, "disagree": 0}, "mean_difference": 0.399, "mean_absolute_difference_as_percent_of_the_mean_size": 8.2, "mean_absolute_difference_in_changes_between_members_as_percent_of_their_mean_size": 21.0}}}]}